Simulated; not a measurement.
{"formula": "Y2TiGe2", "space_group": "P4/mbm", "property": "relaxed structure and formation energy", "method": {"name": "r²SCAN", "program": "dft", "known_error": "On alloys and other crystals with few anions or none in our tests, it missed measured formation enthalpies by 0.05 eV per atom and volumes by 1.5% on average. Its competing phases and elements may have used any of our builds. Put on one zero, their energies agreed within 0.13 meV per atom in nine of ten, but about one magnetic run in fifty ended in another state."}, "notes": ["A learned potential took the relaxation's first steps, and DFT finished it. No distortion of lower symmetry was looked for, except any that an order of spins or orbitals brings, so the crystal may be unstable against one.", "The hull is built from a list of measured and predicted phases of these elements, in the same method. Most of those were relaxed by a learned potential and then loosely by DFT, which in a few left the potential's cell as it was.", "In our tests the cohesive energies of 22 transition metals missed by 0.4 eV per atom on average, and a compound carries its elements' errors in proportion.", "The states at the Fermi level are averaged over about 0.1 eV.", "The formation energy is relative to hcp Y (ferromagnetic in r²SCAN, unlike the real metal; the moments lower that metal by about 40 meV per Y atom), ω-Ti (lower in r²SCAN than its usual form) and diamond Ge.", "Our list of phases has no other structure of this formula, so none was compared.", "r²SCAN can give a metal moments that are too large, or that the real one lacks, and can choose the wrong order."], "values": {"formation_energy_eV_per_atom": -0.84, "energy_above_hull_meV_per_atom": 79, "cohesive_energy_eV_per_atom": 4.98, "band_gap_eV": 0.0, "states_at_fermi_level_per_eV_per_atom": 0.44, "unenhanced_sommerfeld_coefficient_mJ_per_K2_per_mol_of_atoms": 1.03, "density_g_per_cm3": 5.62, "volume_Å3_per_atom": 21.9, "magnetic_order": "antiferromagnetic", "kind_of_order_is_decided_in_this_method": true, "net_moment_μB_per_formula_unit": 0.0, "dimensions_of_bonding": 3, "is_polar": false, "nearest_neighbours_Å": {"Ge–Ge": 2.56, "Ti–Ge": 2.83, "Y–Ge": 2.91}, "neighbours": {"Y": "6 Ge (2 at 2.91 and 4 at 3.07 Å), 4 Ti at 3.39 Å and 1 Y at 3.61 Å", "Ti": "4 Ge at 2.83 Å and 8 Y at 3.39 Å", "Ge": "1 Ge at 2.56 Å, 2 Ti at 2.83 Å and 6 Y (2 at 2.91 and 4 at 3.07 Å)"}, "lowest_mixture_of_other_formulas": [{"formula": "Y4Ge3", "space_group": "I-43d", "share_of_atoms": 0.6, "formation_energy_eV_per_atom": -1.013, "structure_is_by_analogy": true}, {"formula": "Ti5Ge3", "space_group": "P6_3/mcm", "share_of_atoms": 0.229, "formation_energy_eV_per_atom": -0.75, "structure_is_from": "the Materials Project"}, {"formula": "YTiGe", "space_group": "P4/nmm", "share_of_atoms": 0.171, "formation_energy_eV_per_atom": -0.813, "structure_is_from": "the Materials Project"}], "energy_above_that_mixture_meV_per_atom": 79}, "structure": {"cell": {"a": 7.179, "c": 4.25}, "sites": [["Y", "4g", 0.1777, 0.6777, 0], ["Ti", "2b", 0, 0, 0.5], ["Ge", "4h", 0.3739, 0.8739, 0.5]], "relaxed_in": "r²SCAN", "before_relaxation": {"source": "a calculated one from the Alexandria database", "space_group": "P4/mbm", "cell": {"a": 7.169, "c": 4.269}, "sites": [["Y", "4g", 0.1764, 0.6764, 0], ["Ti", "2b", 0, 0, 0.5], ["Ge", "4h", 0.3708, 0.8708, 0.5]]}}, "run_times": {"relaxation_and_ground_state": ["The learned potential PET-MAD, first guess at the structure, which DFT may not use (10 atoms): 11 s on 4 vCPUs (Intel Xeon).", "r²SCAN single point, 6 runs (10 atoms): from 12 s (160 k-points, light settings) to 27 s (192 k-points, spin-polarised, light settings) on 4 vCPUs (Intel Xeon), summing to 2.2 min.", "r²SCAN single point, 8 runs (spin-polarised): from 12 s (20 atoms, 96 k-points, light settings) to 29 s (20 atoms, 80 k-points, light settings) on 16 vCPUs, summing to 2.7 min.", "r²SCAN relaxation, 2 runs (spin-polarised): 12 s (10 atoms, 180 k-points, 5 steps) and 20 s (20 atoms, 96 k-points, 4 steps) on 16 vCPUs (AMD EPYC).", "r²SCAN single point with band energies (20 atoms, 200 k-points, bands at 78 k-points, spin-polarised): 37 s on 16 vCPUs (AMD EPYC).", "Together these used 71 vCPU-minutes."]}}